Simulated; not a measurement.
{"formula": "Hf12In3Al", "space_group": "P4/mmm", "property": "orbital make-up of the electronic states", "method": {"name": "r²SCAN, with Löwdin's projections of the states", "program": "our DFT code", "known_error": "In our tests on 61 crystals, our DFT code and VASP agreed within 0.05 eV on a centre and 1 point on a share nine times in ten, but another choice of orbitals often changes a share by 10 to 60% of itself, and typically moves a centre by 0.1 eV, or by 0.3 for an early metal's d and 0.7 for a metal's p."}, "notes": ["Our DFT code projects the states on free atoms' orbitals, made orthogonal by Löwdin's method, and our own script averages over energy, so counts and shares are approximate.", "A shell's centre is the mean energy of the middle 80% of its filled states, over all its element's atoms, and its marks are the means around their 10% and 90% points. Its count includes its share of the bonds, so a formally empty shell has one too.", "Energies are from the Fermi level, and states are counted down to −17 eV. A shell may have gaps between its marks, so its centre is a mean and needn't be a level. Weight in a distant band can pull a mark far out, and the centre too.", "Densities of states are of both spins, and are converged to about 5%, except beside narrow peaks and in dips. Those at the Fermi level are averaged over about 0.1 eV, so beside a steep edge they take in its tail.", "The rest of the states lies in shells that aren't named, such as most elements' outer s, or in no orbital, as between the atoms. Most metals' empty p shells aren't projected on, so their neighbours' counts and shares take in part of that weight.", "These states are calculated without spin–orbit coupling, which would split Hf 5d and In 5p."], "values": {"filled_shells": {"Hf 5d": {"electrons_per_atom": 3.1, "centre_eV": -1.65, "lower_mark_eV": -4.3, "upper_mark_eV": -0.3}, "In 5s": {"electrons_per_atom": 1.0, "centre_eV": -6.6, "lower_mark_eV": -7.9, "upper_mark_eV": -4.1}, "In 5p": {"electrons_per_atom": 2.5, "centre_eV": -2.78, "lower_mark_eV": -5.2, "upper_mark_eV": -1.2}, "Al 3p": {"electrons_per_atom": 2.4, "centre_eV": -2.64, "lower_mark_eV": -4.9, "upper_mark_eV": -1.0}}, "states_at_the_fermi_level_per_eV_per_atom": 0.74, "mean_states_per_eV_per_atom_in_ranges_from_the_fermi_level": {"−1.5 to 0 eV": 0.84, "−0.3 to 0 eV": 0.85, "0 to 0.3 eV": 0.61, "0 to 1.5 eV": 0.83}, "shares_at_the_fermi_level_percent": {"Hf 5d": 82, "In 5p": 6, "Al 3p": 2, "the rest": 10}, "states_at_the_fermi_level_per_eV_per_atom_of_its_element": {"Hf 5d": 0.8, "In 5s": 0.019, "In 5p": 0.23, "Al 3p": 0.24}}, "structure": {"cell": {"a": 4.392, "c": 17.545}, "sites": [["Hf", "1a", 0, 0, 0], ["Hf", "1b", 0, 0, 0.5], ["Hf", "2g", 0, 0, 0.2524], ["Hf", "4i", 0, 0.5, 0.1263], ["Hf", "4i", 0, 0.5, 0.3795], ["In", "1c", 0.5, 0.5, 0], ["In", "2h", 0.5, 0.5, 0.2525], ["Al", "1d", 0.5, 0.5, 0.5]], "relaxed_in": "r²SCAN", "starting_structure": "a calculated one from the Alexandria database"}, "ground_state": {"method": "r²SCAN", "program": "our DFT code", "energy_above_hull_meV_per_atom": 5, "magnetic_order": "none"}, "notes_on_the_results": {"notes": ["Within 1.5 eV of the Fermi level the density of states, per eV and atom and averaged over about 0.1 eV, is highest (1.41) at +0.65 eV. It stays above half of that from +0.33 to +1.13 eV. Within 1.5 eV of the Fermi level it is lowest (0.17) at the upper end of that range."]}, "run_times": {"this_property": ["Our DFT code, r²SCAN single point with density of states (16 atoms, 192 k-points, 900-point k-mesh for the density of states): 44 s on 16 vCPUs (AMD EPYC)."]}}